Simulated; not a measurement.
{"formula": "V3BrCl7", "space_group": "Cm", "property": "refractive index and optical absorption", "method": {"name": "r²SCAN+U+rVV10 by independent particles, moved to HSE06's gap, without excitons, local fields, phonons or spin–orbit coupling", "program": "dft", "known_error": "We have no test on magnets, and in our tests on 54 other crystals with direct gaps over 1.2 eV, it missed the refractive index measured below the gap by 3% on average."}, "notes": ["HSE06 can hold up moments and open a false gap in a compound that is really a metal, as many with one d electron or a mixed valence are.", "The onsets share the error of HSE06's gap. In our tests on 44 magnetic insulators of 3d metals, HSE06 missed the measured gap, mostly an edge of absorption, by 0.7 eV on average, and was usually too wide.", "Coordinates of k are in the reciprocal axes of the conventional cell.", "The remaining notes are on the crystal's structure and ground state.", "In our tests on five chlorides and bromides, the gap in r²SCAN with a U was up to 1.5 eV too narrow.", "r²SCAN+U+rVV10 can choose the wrong magnetic order, or give one to a crystal that really has none."], "caution": "Some of these results are doubtful; see the notes after them.", "structure": {"cell": {"a": 12.439, "b": 7.142, "c": 8.415, "beta": 136.46}, "sites": [["V", "2a", 0, 0, 0], ["V", "4b", 0.248, 0.2484, -0.0001], ["Br", "2a", 0.6984, 0, 0.7289], ["Cl", "2a", 0.2125, 0, 0.7753], ["Cl", "2a", 0.2857, 0, 0.2437], ["Cl", "2a", 0.7842, 0, 0.2236], ["Cl", "4b", 0.0151, 0.2408, 0.221], ["Cl", "4b", 0.4809, 0.2589, 0.7762]], "relaxed_in": "r²SCAN+U+rVV10 (U = 1 eV on V)", "starting_structure": "a calculated one from the Alexandria database"}, "values": {"refractive_index_at_long_wavelengths": 2.44, "electronic_permittivity": 5.94, "refractive_index_at_589_nm": 1.77, "refractive_index_at_589_nm_by_polarisation": {"at 6° from a": 1.56, "along b": 1.74, "nearly perpendicular to the ab plane": 2.0}, "birefringence_at_long_wavelengths": 0.806, "birefringence_at_589_nm": 0.434, "abbe_number": null, "onset_of_direct_absorption_at_1_per_μm_eV": 1.09, "onset_above_band_gap_eV": 0.03, "onset_of_direct_absorption_at_10_per_μm_eV": 1.11, "direct_absorption_at_589_nm_per_μm": 0.021, "efficiency_of_an_ideal_solar_cell_0.5_μm_thick_by_direct_absorption_percent": 20.6}, "ground_state": {"method": "r²SCAN+U+rVV10", "program": "dft", "energy_above_hull_meV_per_atom": 12, "magnetic_order": "ferromagnetic", "kind_of_order_is_decided_in_this_method": false}, "notes_on_the_results": {"notes": ["Every transition is moved up by 0.93 eV, which makes the least direct gap 1.09 eV, as in HSE06. The band gap in HSE06 is 1.07 eV, and without phonons nothing is absorbed between the two.", "The transition across r²SCAN+U+rVV10's least direct gap, at the zone-boundary point k = (1, 0, −0.5), is weak: its Kane energy 2|p|²/m is 0.10 eV, as a mean over polarisations. No transition at that point up to 3.0 eV higher has a mean Kane energy of 1 eV. But absorption is strong just above that gap, so the transition across the least direct gap doesn't describe the edge.", "The polarisations' onsets lie close together: their spread, from where one reaches 1 per μm to where all do, is 0.07 eV.", "Up to 8 eV, the mean ε₂, smoothed by 0.1 eV, has peaks of 12 at 1.2 eV, 2.3 at 3.3 eV, 1.1 at 4.3 eV and 4.2 at 6.7 eV.", "Light of 589 nm lies above the direct gap, so the index there is the real part of a complex one, which we haven't tested and which can change fast with the wavelength. The mean index rises by 0.3947 from 656 to 486 nm, for an Abbe number of 2.0, which doesn't count, since the crystal absorbs at or near those wavelengths.", "Sunlight (AM1.5G) offers 45.0 mA/cm² above the band gap of 1.07 eV, of which a film 500 nm thick on a mirror, with no reflection at its front, absorbs 29.3. With only the radiative loss of a perfect absorber with that gap, a film's efficiency would be 20.6%. That is as uncertain as the absorption near the edge.", "The shift exceeds the gap that it corrects, so the strength of the absorption near the edge is uncertain. Where that absorption is strong, the index is uncertain too, even at long wavelengths. In a magnet one shift for all transitions is crude, and those within an ion's own shell, which colour many such crystals, are missing. Local fields would lower the index and the absorption most for light polarised perpendicular to its layers. In our tests on four layered semiconductors, that index less the one within the layers was 0.2 to 0.6 too high, so a large birefringence may be half the real one, and a small one many times too small or of the wrong sign.", "The remaining notes are on the crystal's structure and ground state.", "The magnetic order is undecided, since the lowest states are too close to rank with confidence."]}, "run_times": {"this_property": ["HSE06 single point with band energies (11 atoms, 3×3×3 k-mesh, bands at 7 k-points, spin-polarised): 76 s on 16 vCPUs (Intel Xeon).", "r²SCAN+U+rVV10 single point with independent-particle optics (11 atoms, 360 k-points, 114 bands, k·p interpolation between the k-points, spin-polarised): 3.9 min on 16 vCPUs (Intel Xeon).", "r²SCAN+U+rVV10 single point with independent-particle optics (11 atoms, 360 k-points, 1 k-point for the optics, 30 empty bands, spin-polarised): 2.5 min on 16 vCPUs (AMD EPYC).", "Together these used 2.1 vCPU-hours."]}}